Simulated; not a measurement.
{"formula": "Cs2PuBr5Cl", "space_group": "I4mm", "property": "magnetic ground state among collinear orders", "method": {"name": "r²SCAN+rVV10", "program": "dft", "known_error": "On compounds of Ce, Yb and the actinides in our tests, it told rightly whether a magnet has a net moment or is an antiferromagnet in 29 of 41, and gave moments to 30 of 43 that have no magnetic order."}, "notes": ["The moments are spins alone, and a site's is that within a sphere whose radius is about 0.4 of its atom's shortest bond.", "A label such as Br1 counts that element's sites, in the structure's order.", "A partly filled 5f shell has several states in r²SCAN, and a calculation can end in one that is up to 0.1 eV per atom above the lowest, with another gap and another ranking of the magnetic orders.", "The moments on plutonium are the spins alone, without the orbital moment, which opposes the spin and is usually as large or larger. The real moments on plutonium, and their order, may be quite different, or they may vanish.", "r²SCAN puts the filled 5f levels of plutonium too high and the empty ones too low, so the real gap may be much wider than r²SCAN's, as it was by 1.5 to 2 eV in our tests of three dioxides."], "caution": "Some of these results are doubtful; see the notes after them.", "values": {"magnetic_order": "antiferromagnetic", "kind_of_order_is_decided_in_this_method": false, "net_moment_μB_per_formula_unit": 0.0, "site_moments_μB": {"Pu": [3.98, -3.98], "Br1": [0.05, -0.05], "Br2": [0.04, -0.04], "Cl": [0.04, -0.04]}, "list_of_orders": [{"order": "the ground state's order (spins opposed in half of the Pu–Pu pairs at 7.68 Å)", "energy_meV_per_magnetic_atom": -4.1}, {"order": "spins opposed in all of the Pu–Pu pairs at 7.68 Å", "energy_meV_per_magnetic_atom": -3.1}, {"order": "parallel spins", "energy_meV_per_magnetic_atom": 0}]}, "structure": {"cell": {"a": 7.708, "c": 10.843}, "sites": [["Cs", "4b", 0, 0.5, 0], ["Pu", "2a", 0, 0, 0.2475], ["Br", "2a", 0, 0, 0.5015], ["Br", "8c", 0.2525, 0.2525, 0.2506], ["Cl", "2a", 0, 0, 0.009]], "relaxed_in": "r²SCAN+rVV10", "starting_structure": "a calculated one from the Alexandria database"}, "ground_state": {"method": "r²SCAN+rVV10", "program": "dft", "energy_above_hull_meV_per_atom": 18}, "notes_on_the_results": {"notes": ["By their coarse meshes of k-points, the list's energies can be several meV off.", "The magnetic order is undecided, since the orders that were compared may have ended in different structures or states. The values are for the one that ends lowest. Spins are opposed in half of the Pu–Pu pairs at 7.69 Å and in all at 7.71 Å. The spins form alternating (110) layers, 5.5 Å apart. With its spins parallel, the net moment is 4.00 μB per formula unit, which counts the spin outside the spheres too.", "This is the lowest state found from three collinear starts. The list's distances and energies, per Pu, are from rougher runs with fewer k-points, on the structure relaxed from parallel spins. With the two compared states relaxed and with the full k-points, this state lies 70 meV per Pu below parallel spins.", "The spins lie far apart for so large a coupling. So the final difference probably comes from a distortion or a state that only one of the orders reached.", "Its bands and formation energy have no values with spin–orbit coupling, since the further runs for that didn't find the crystal's gap again, even without the coupling.", "The sizes of their spin moments in μB with the coupling, and in brackets without it, are: Pu 3.76 (4.13)."]}}